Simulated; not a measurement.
{"formula": "K2MnTe2", "space_group": "Ibam", "property": "band gap and magnetic moments under pressure", "method": {"name": "r²SCAN+rVV10, from cells of slightly less and more volume with the shape and atoms relaxed, at 0 K", "program": "dft", "known_error": "In our tests of r²SCAN on nine mostly stiff crystals without moments, the gap's dE/d ln V was on average 1.0 eV from the measured one and its dE/dP 7 meV per GPa, though a soft crystal's error per GPa can be many times that, and those tests say nothing of a magnet's slopes."}, "notes": ["The slopes leave out spin–orbit coupling, which can change them.", "The remaining notes are on the crystal's structure and ground state.", "Without a U, the gap in r²SCAN+rVV10 of a compound with moments on an open d shell can be several times too narrow.", "With spin–orbit coupling a gap in r²SCAN+rVV10 is usually too narrow, so it needn't be nearer the real one than the gap without.", "r²SCAN+rVV10 can choose the wrong magnetic order, or give one to a crystal that really has none."], "caution": "Some of these results are doubtful; see the notes after them.", "structure": {"cell": {"a": 7.399, "b": 14.101, "c": 6.797}, "sites": [["K", "8j", 0.1757, 0.357, 0], ["Mn", "4a", 0, 0, 0.25], ["Te", "8j", 0.201, 0.1089, 0]], "relaxed_in": "r²SCAN+rVV10", "starting_structure": "a measured one from the Crystallography Open Database"}, "values": {"gap_slope_with_pressure_meV_per_GPa": -31.7, "gap_slope_with_log_volume_eV": 0.65, "least_direct_gap_slope_with_log_volume_eV": 0.43, "log_moment_slope_with_log_volume": 0.11, "hydrostatic_bulk_modulus_GPa": 20.6}, "ground_state": {"method": "r²SCAN+rVV10", "program": "dft", "energy_above_hull_meV_per_atom": 0, "band_gap_eV": 2.66, "band_gap_with_spin_orbit_eV": 2.5, "magnetic_order": "antiferromagnetic"}, "notes_on_the_results": {"notes": ["With 2% less and more volume (steps of 0.02 in ln V), and the shape and atoms relaxed, in the same magnetic order, the pressure changes by +0.43 and −0.39 GPa, which is a bulk modulus of 20.6 GPa. Each 1% of volume changes a by 0.39%, b by 0.32% and c by 0.29%.", "The r²SCAN+rVV10 gap changes by −14 meV when squeezed and by +12 meV when stretched, so dE/d ln V is 0.65 eV and dE/dP is −31.7 meV per GPa.", "The least direct gap changes by −9 meV when squeezed and by +8 meV when stretched, so its dE/d ln V is 0.43 eV and its dE/dP is −20.7 meV per GPa.", "The integral of the spin density's size, which is 0.95 μB per atom, changes by −0.22% when squeezed and by +0.21% when stretched, so d ln m/d ln V is 0.11.", "A slope of under 1 eV in the volume is within the method's error, so even its sign is unsure."]}, "run_times": {"this_property": ["r²SCAN+rVV10 relaxation in a fixed cell, 6 runs (10 atoms, 135 k-points, spin-polarised): from 23 s (1 step) to 44 s (3 steps) on 16 vCPUs (AMD EPYC), summing to 3.3 min.", "r²SCAN+rVV10 single point with band energies, 3 runs (10 atoms, 135 k-points, bands at 27 k-points, spin-polarised): 23 to 29 s each on 16 vCPUs (AMD EPYC), summing to 75 s.", "Together these used 73 vCPU-minutes."]}}